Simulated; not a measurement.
{"formula": "RhBi", "space_group": "P6_3/mmc", "property": "plasma frequency and Fermi velocity", "method": {"name": "r²SCAN", "program": "The DFT code and BoltzTraP2 26.3.1", "known_error": "In our tests on 28 metals, its plasma frequencies missed the measured ones by 13% in the median and were mostly too high, most of all in the magnets Fe and FeSn, at 1.7 and 2.6 times the measured."}, "notes": ["BoltzTraP2 interpolated the bands from 210 irreducible k-points. The sums over the Fermi surface are at 300 K, without spin–orbit coupling. The plasma frequency is Drude's, unscreened. All electrons are taken to have one mean free path λ, which isn't calculated. Correlations that make electrons heavier are left out."], "structure": {"cell": {"a": 4.13, "c": 5.691}, "sites": [["Rh", "2a", 0, 0, 0], ["Bi", "2c", "1/3", "2/3", 0.25]], "relaxed_in": "r²SCAN", "starting_structure": "a measured one from the Crystallography Open Database"}, "values": {"plasma_frequency_eV": 6.39, "rms_fermi_velocity_1e5_m_per_s": 7.4, "resistivity_times_mean_free_path_1e-16_ohm_m2": 9.37, "lowest_plasma_frequency_eV": 5.7, "highest_plasma_frequency_eV": 6.71, "resistivity_times_mean_free_path_along_best_axis_1e-16_ohm_m2": 8.51, "resistivity_times_mean_free_path_along_worst_axis_1e-16_ohm_m2": 11.7}, "ground_state": {"method": "r²SCAN", "program": "dft", "energy_above_hull_meV_per_atom": 0, "magnetic_order": "none"}, "notes_on_the_results": {"notes": ["The plasma frequency is 6.71 eV in the ab plane and 5.70 along c, with a root mean square of 6.39.", "The resistivity times λ is 8.51 × 10⁻¹⁶ Ω m² in the ab plane and 11.7 along c, with a harmonic mean of 9.37."]}, "run_times": {"this_property": ["r²SCAN single point with band energies, 3 runs (4 atoms, 700 k-points): from 8 s (bands at 80 k-points) to 17 s (bands at 320 k-points) on 4 vCPUs (Intel Xeon), summing to 37 s.", "BoltzTraP2, band interpolation and Boltzmann transport, 2 runs (4 atoms, 4 bands): 10 s (80 irreducible k-points) and 10 s (210 irreducible k-points) on 4 vCPUs (Intel Xeon).", "Together these used 3.8 vCPU-minutes."]}}